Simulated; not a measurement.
{"formula": "SrSe", "space_group": "Fm-3m", "property": "relaxed structure and ground state", "method": {"name": "RPBE", "program": "dft", "in_general": "The crystal is relaxed with density functional theory in a plane-wave PAW code, using RPBE, a GGA functional, with spin. DFT starts from a learned potential's guess (PET-MAD or PET-OMat) where that lies near the starting structure, and from the starting structure too where the guess goes far. A few collinear magnetic orders are tried wherever a moment survives, and the relaxation keeps the starting symmetry unless such an order lowers it. All this is at 0 K, for perfectly ordered crystals, without zero-point energy, spin–orbit coupling, a Hubbard U or long-range dispersion forces."}, "structure": {"cell": {"a": 6.383}, "sites": [["Sr", "4a", 0, 0, 0], ["Se", "4b", 0.5, 0.5, 0.5]], "relaxed_in": "RPBE", "starting_structure": "a measured one from the Crystallography Open Database", "before_relaxation": {"space_group": "Fm-3m", "cell": {"a": 6.23}, "sites": [["Sr", "4a", 0, 0, 0], ["Se", "4b", 0.5, 0.5, 0.5]]}}, "values": {"volume_Å3_per_atom": 32.5, "density_g_per_cm3": 4.26, "formation_energy_eV_per_atom": -2.0, "band_gap_eV": 2.45, "least_direct_gap_eV": 2.9, "magnetic_order": "none"}, "measured": ["Measured at an unlisted temperature: a = 6.230 Å (Wyckoff, Crystal Structures, volume 1, 1963; COD 9008729). The relaxed volume is 7.5% larger."], "notes_on_the_results": {"notes": ["Relaxed SrSe: space group Fm-3m, 2 atoms in the primitive cell, 32.50 Å³ per atom, 4.26 g/cm³", "Neighbours: Sr has 6 Se at 3.19 Å [SrSe₆ octahedron]. Se has 6 Sr at 3.19 Å.", "Formation energy: −2.000 eV per atom, from fcc Sr (space group Fm-3m, ferromagnetic in RPBE, unlike the real metal) and trigonal Se (space group P3_121).", "Magnetism: no moments survive from a start with parallel spins.", "Band gap (RPBE): 2.45 eV, indirect, from Γ to X. The least direct gap is 2.90 eV, at Γ."]}, "run_times": {"this_calculation": ["RPBE single point, 2 runs (2 atoms): 1 s (5×5×5 k-mesh, spin-polarised) and 3 s (8×8×8 k-mesh) on 4 vCPUs.", "RPBE relaxation (2 atoms, 5×5×5 k-mesh, 5 steps): 2 s on 4 vCPUs (AMD EPYC).", "RPBE single point with band energies, 3 runs (2 atoms, 5×5×5 k-mesh): from 1 s (bands at 6 k-points) to 3 s (bands at 12 k-points) on 4 vCPUs, summing to 7 s.", "Together these used 52 vCPU-seconds."]}}